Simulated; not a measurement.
{"material": "amorphous Hf₀.₉Tb₀.₁O₁.₉₅ on monolayer WSe₂", "family": "amorphous insulators on monolayer channels", "design": {"channel": "WSe2", "host": "Hf", "guest": "Tb", "share": 0.1, "nitrogen": 0}, "what": "one cell of amorphous Hf₀.₉Tb₀.₁O₁.₉₅", "formula": "Hf32Tb4O70", "method": "Quenched from the melt with the learned potential PET-MAD, which also gave the vibrations, and relaxed with its cell in r²SCAN (our DFT code). The gap with vibrations is from one snapshot, so its difference from the gap at rest is noisy. A gap is at Γ. It passes over one filled level for every 20 anions, and up to as many empty ones that are spread over fewer than ten atoms. The optical permittivity is from r²SCAN in VASP.", "check_against_measurements": {"summary": "This method failed its check, against 20 barriers for holes by photoemission on MoS₂ and WS₂ of one or more layers. A change of insulator was 1.31 eV off (root mean square), where 0.5 was allowed and predicting no change gives 1.28. The values were 1.0 eV off, and the worst, one each of TiO₂ and ZnO, 2.5 eV. Three changes of channel on silica were 0.95 eV off, against 0.57. Six conduction edges by internal photoemission were from 0.4 eV too low to 1.4 eV too high. These figures are from before hydrogen was tethered to the anions in the melt. The channel's gap, which the barrier for electrons subtracts, is unchecked, as are the density, the permittivity and the bonds.", "properties": {}}, "known_limit": "Where our DFT code holds a lanthanide's 4f shell in the core, it uses pslibrary's PAW files with an added f projector. That projector was set by agreement with VASP, so a repeat in VASP isn't wholly independent.", "caveats": ["The learned potential treated Tb as Y. DFT has Tb with its 4f shell in the core, so the edges leave out any 4f levels.", "By our own rule, a cell is partly crystallised if its cations' strongest Bragg peak is over half a perfect crystal's. Glassy ones have 0.15 to 0.4 of it, and some lie between.", "The hybrid's gaps of these glasses can miss those of real films by about 2 eV either way. Silica's is 9.9 eV against a measured 8.9 (Afanas'ev and Stesmans, 2000)."], "quench_ps": 13.8, "partly_crystallised": false, "density_g_cm3": 8.763, "optical_permittivity_zz": 4.096, "gap_ev": {"r2scan": 4.524, "hse06": 5.588, "dielectric_dependent_pbe0": 6.286, "dielectric_dependent_pbe0_with_vibrations": 5.887}, "cations": {"Hf": {"anions_around": 6.375, "median_bond_angstrom": 2.107}, "Tb": {"anions_around": 7.75, "median_bond_angstrom": 2.354}}, "largest_force_left_ev_angstrom": 0.037, "structure_from_learned_potential": {"lattice_angstrom": [[11.263, 0.0, 0.0], [0.0, 11.263, 0.0], [0.0, 0.0, 11.263]], "sites_fractional": [["Hf", 0.3964, 0.6067, 0.3814], ["O", 0.7413, 0.6794, 0.9019], ["O", 0.3205, 0.7534, 0.7287], ["Hf", 0.2343, 0.38, 0.5848], ["O", 0.4709, 0.0365, 0.9113], ["O", 0.6132, 0.3531, 0.5368], ["O", 0.2974, 0.1875, 0.8507], ["Tb", 0.4619, 0.7997, 0.6048], ["O", 0.3672, 0.5093, 0.2056], ["O", 0.6326, 0.1255, 0.4225], ["O", 0.5515, 0.8418, 0.7916], ["O", 0.2124, 0.7518, 0.9307], ["O", 0.2677, 0.9708, 0.0045], ["O", 0.3192, 0.3175, 0.0229], ["Hf", 0.799, 0.1445, 0.3397], ["Hf", 0.8543, 0.2602, 0.9062], ["Tb", 0.3239, 0.6539, 0.0666], ["O", 0.992, 0.7211, 0.0484], ["Hf", 0.6772, 0.4999, 0.9057], ["Hf", 0.0971, 0.8967, 0.9761], ["O", 0.6294, 0.5013, 0.7411], ["Hf", 0.2363, 0.6103, 0.7853], ["Hf", 0.6726, 0.0985, 0.0559], ["O", 0.1774, 0.9511, 0.8051], ["O", 0.6924, 0.2002, 0.2104], ["O", 0.9909, 0.68, 0.3866], ["O", 0.7349, 0.6874, 0.3677], ["Hf", 0.3488, 0.8888, 0.8538], ["O", 0.6885, 0.9413, 0.9681], ["O", 0.7468, 0.3615, 0.0035], ["O", 0.5214, 0.3952, 0.9384], ["O", 0.5162, 0.1961, 0.0871], ["Hf", 0.3579, 0.1239, 0.0222], ["Hf", 0.2517, 0.1613, 0.3217], ["O", 0.0151, 0.4517, 0.265], ["Tb", 0.1275, 0.404, 0.9666], ["O", 0.3203, 0.7468, 0.4655], ["O", 0.5855, 0.8875, 0.4751], ["O", 0.4112, 0.2908, 0.2696], ["Hf", 0.4769, 0.3797, 0.1248], ["Hf", 0.9985, 0.6213, 0.2019], ["O", 0.7813, 0.9635, 0.3531], ["Hf", 0.409, 0.1302, 0.6096], ["Hf", 0.3733, 0.3678, 0.8446], ["Hf", 0.1406, 0.1221, 0.7883], ["Tb", 0.838, 0.367, 0.1873], ["O", 0.1449, 0.546, 0.1146], ["Hf", 0.6623, 0.6095, 0.2092], ["O", 0.3544, 0.0748, 0.2045], ["O", 0.0561, 0.0896, 0.9402], ["Hf", 0.9454, 0.8829, 0.6802], ["Hf", 0.6128, 0.7799, 0.9762], ["Hf", 0.19, 0.4265, 0.2599], ["O", 0.378, 0.9756, 0.6803], ["Hf", 0.8515, 0.6742, 0.5019], ["O", 0.4071, 0.3069, 0.6667], ["O", 0.8478, 0.129, 0.0475], ["O", 0.214, 0.1885, 0.6154], ["O", 0.4367, 0.7897, 0.9897], ["O", 0.8517, 0.1468, 0.5177], ["O", 0.6927, 0.1608, 0.8849], ["O", 0.5804, 0.598, 0.0404], ["O", 0.5853, 0.992, 0.2015], ["O", 0.3938, 0.1196, 0.4352], ["O", 0.8329, 0.3118, 0.7222], ["O", 0.6889, 0.7804, 0.1442], ["O", 0.0567, 0.9655, 0.1341], ["O", 0.0418, 0.3407, 0.5786], ["O", 0.0162, 0.0605, 0.6645], ["Hf", 0.6273, 0.0107, 0.8047], ["O", 0.8608, 0.4926, 0.8585], ["O", 0.2076, 0.5885, 0.3465], ["O", 0.8051, 0.3289, 0.3768], ["O", 0.9122, 0.6955, 0.6944], ["O", 0.9479, 0.189, 0.2656], ["O", 0.0778, 0.8278, 0.5748], ["O", 0.2018, 0.4031, 0.7662], ["O", 0.024, 0.2923, 0.8265], ["O", 0.9614, 0.8533, 0.8574], ["O", 0.827, 0.8454, 0.5427], ["O", 0.9744, 0.3149, 0.046], ["O", 0.8355, 0.5654, 0.1664], ["O", 0.5833, 0.0862, 0.6452], ["O", 0.3866, 0.5215, 0.7302], ["Hf", 0.7802, 0.3377, 0.5488], ["Hf", 0.1498, 0.697, 0.491], ["O", 0.8552, 0.5023, 0.5703], ["O", 0.0645, 0.5621, 0.8433], ["O", 0.1239, 0.0756, 0.4024], ["O", 0.3013, 0.5243, 0.9328], ["Hf", 0.6461, 0.8581, 0.3033], ["O", 0.7775, 0.9758, 0.7104], ["Hf", 0.5139, 0.4748, 0.6111], ["Hf", 0.0433, 0.1656, 0.5262], ["Hf", 0.9736, 0.4395, 0.7196], ["Hf", 0.9198, 0.6746, 0.8813], ["O", 0.3651, 0.4627, 0.4878], ["O", 0.1565, 0.564, 0.6098], ["O", 0.6212, 0.4384, 0.215], ["O", 0.5213, 0.6278, 0.5195], ["Hf", 0.5162, 0.1434, 0.2851], ["O", 0.1669, 0.2442, 0.18], ["O", 0.5128, 0.6999, 0.2786], ["Hf", 0.7129, 0.9989, 0.5382], ["Hf", 0.0219, 0.1361, 0.1156], ["O", 0.1974, 0.3182, 0.4078]]}, "structure_after_r2scan": {"lattice_angstrom": [[11.465, -0.198, -0.524], [-0.198, 11.257, 0.142], [-0.524, 0.142, 10.993]], "sites_fractional": [["Hf", 0.3695, 0.6521, 0.3868], ["O", 0.7476, 0.6692, 0.8984], ["O", 0.3378, 0.7514, 0.7429], ["Hf", 0.2274, 0.391, 0.5951], ["O", 0.4769, 0.0292, 0.9544], ["O", 0.5923, 0.3924, 0.5031], ["O", 0.3625, 0.1931, 0.8349], ["Tb", 0.4511, 0.842, 0.612], ["O", 0.3748, 0.5061, 0.2207], ["O", 0.6663, 0.1443, 0.4226], ["O", 0.5636, 0.8523, 0.8006], ["O", 0.2199, 0.7518, 0.9261], ["O", 0.2646, 0.9656, 0.9826], ["O", 0.3348, 0.3219, 0.026], ["Hf", 0.8209, 0.097, 0.3185], ["Hf", 0.8487, 0.2728, 0.8974], ["Tb", 0.3313, 0.6535, 0.0826], ["O", 0.0059, 0.7073, 0.0363], ["Hf", 0.6741, 0.4898, 0.9194], ["Hf", 0.0955, 0.8761, 0.9571], ["O", 0.5695, 0.4742, 0.7649], ["Hf", 0.2329, 0.6176, 0.7839], ["Hf", 0.6282, 0.0927, 0.0555], ["O", 0.0979, 0.9936, 0.8108], ["O", 0.7424, 0.1773, 0.1732], ["O", 0.9773, 0.6878, 0.3864], ["O", 0.7023, 0.6751, 0.3763], ["Hf", 0.3677, 0.8824, 0.8768], ["O", 0.696, 0.9447, 0.985], ["O", 0.7597, 0.3641, 0.0158], ["O", 0.5333, 0.3879, 0.977], ["O", 0.5063, 0.1951, 0.1274], ["Hf", 0.3442, 0.1301, 0.0227], ["Hf", 0.2461, 0.1542, 0.3405], ["O", 0.0388, 0.4537, 0.284], ["Tb", 0.1441, 0.3927, 0.9742], ["O", 0.3017, 0.7844, 0.4762], ["O", 0.5681, 0.8959, 0.4618], ["O", 0.4186, 0.2821, 0.3029], ["Hf", 0.4782, 0.3756, 0.1552], ["Hf", 0.0309, 0.6183, 0.2071], ["O", 0.7577, 0.9323, 0.3473], ["Hf", 0.3906, 0.1368, 0.6498], ["Hf", 0.3968, 0.3793, 0.8468], ["Hf", 0.1309, 0.1813, 0.7833], ["Tb", 0.8684, 0.3533, 0.1988], ["O", 0.1583, 0.5329, 0.1185], ["Hf", 0.6982, 0.5933, 0.2129], ["O", 0.3327, 0.0736, 0.2133], ["O", 0.1642, 0.1767, 0.9717], ["Hf", 0.965, 0.9432, 0.6761], ["Hf", 0.6303, 0.773, 0.9733], ["Hf", 0.2123, 0.4241, 0.2813], ["O", 0.3508, 0.9769, 0.7123], ["Hf", 0.8465, 0.6728, 0.5005], ["O", 0.4063, 0.3214, 0.6451], ["O", 0.908, 0.1155, 0.955], ["O", 0.2149, 0.1912, 0.624], ["O", 0.459, 0.7737, 0.9967], ["O", 0.8879, 0.0522, 0.4945], ["O", 0.6802, 0.1689, 0.8923], ["O", 0.6035, 0.5924, 0.046], ["O", 0.5655, 0.9932, 0.211], ["O", 0.3896, 0.1067, 0.4601], ["O", 0.8074, 0.3026, 0.6817], ["O", 0.6862, 0.7727, 0.1554], ["O", 0.0637, 0.9635, 0.0994], ["O", 0.0485, 0.3576, 0.5852], ["O", 0.0032, 0.1264, 0.6607], ["Hf", 0.6592, 0.0137, 0.8048], ["O", 0.8421, 0.4733, 0.8409], ["O", 0.1903, 0.654, 0.3157], ["O", 0.8693, 0.2679, 0.4008], ["O", 0.9092, 0.6293, 0.6755], ["O", 0.9675, 0.1504, 0.2491], ["O", 0.0632, 0.8413, 0.5847], ["O", 0.2138, 0.36, 0.7852], ["O", 0.0065, 0.3068, 0.8192], ["O", 0.9567, 0.8238, 0.8247], ["O", 0.8132, 0.8293, 0.5697], ["O", 0.9762, 0.3164, 0.049], ["O", 0.8561, 0.5591, 0.179], ["O", 0.5615, 0.058, 0.6499], ["O", 0.3464, 0.5127, 0.7015], ["Hf", 0.744, 0.3227, 0.5114], ["Hf", 0.1342, 0.7256, 0.4906], ["O", 0.8326, 0.4819, 0.5181], ["O", 0.0666, 0.5494, 0.8366], ["O", 0.1254, 0.0698, 0.4202], ["O", 0.3187, 0.5308, 0.928], ["Hf", 0.6072, 0.8378, 0.2941], ["O", 0.7915, 1.0, 0.7088], ["Hf", 0.4912, 0.4821, 0.5962], ["Hf", 0.0306, 0.1905, 0.4942], ["Hf", 0.9405, 0.4459, 0.69], ["Hf", 0.9208, 0.6528, 0.8673], ["O", 0.3229, 0.4842, 0.4555], ["O", 0.1509, 0.5857, 0.6024], ["O", 0.6425, 0.4254, 0.2369], ["O", 0.4914, 0.6522, 0.5313], ["Hf", 0.4966, 0.124, 0.3139], ["O", 0.1799, 0.2692, 0.196], ["O", 0.4544, 0.7335, 0.2578], ["Hf", 0.7192, 0.9801, 0.5287], ["Hf", 0.0333, 0.1359, 0.0869], ["O", 0.1856, 0.3028, 0.4253]]}, "run_times": ["r²SCAN and HSE06 on the channel in our DFT code, 2 runs (3 to 12 atoms): 24 to 45 s each on 16 vCPUs (AMD EPYC, Intel Xeon).", "melt, quench and vibrations of the glass with PET-MAD, 6 runs (106 atoms): 984 to 2,112 s each on 4 vCPUs (AMD EPYC, Intel Xeon).", "r²SCAN relaxation of the glass in our DFT code, 6 runs (106 atoms): 110 to 734 s each on 16 vCPUs (AMD EPYC).", "levels of the glass in our DFT code, once with HSE06 and twice with dielectric-dependent PBE0, 6 runs (106 atoms): 487 to 1,004 s each on 16 vCPUs (AMD EPYC, Intel Xeon).", "melt and quench of the film with PET-MAD, 16 runs (130 atoms): 1,144 to 5,688 s each on 4 vCPUs (AMD EPYC, Intel Xeon).", "relaxation of the sheet on the film with PET-MAD and D3, 16 runs (166 atoms): 250 to 602 s each on 4 vCPUs (AMD EPYC, Intel Xeon).", "r²SCAN+rVV10 relaxation of the stack in our DFT code, 16 runs (166 atoms): 117 to 175 s each on 16 vCPUs (AMD EPYC, Intel Xeon)."]}